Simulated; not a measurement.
{"formula": "CrPd5Sb", "space_group": "P4/mmm", "property": "altermagnetism and spin splitting", "method": {"name": "r²SCAN", "program": "dft", "known_error": "Its classing of a given order agreed with a second analysis for all 137 antiferromagnets in our tests, so it is as sure as the calculated order and structure."}, "notes": ["In the calculated order, spins are opposed in all of the Cr–Cr pairs at 3.97 Å and in none at 5.62 Å. The real crystal's pattern can be another.", "The values leave out spin–orbit coupling.", "The remaining notes are on the crystal's structure and ground state.", "r²SCAN puts the magnetic metals Cr, Fe and Co too low in energy beside many of their compounds, so one that has been made can seem unstable, most of all where that element is among its competing phases.", "r²SCAN can give a metal moments that are too large, or that the real one lacks, and can choose the wrong order."], "values": {"is_altermagnet": false, "largest_spin_moment_within_a_sphere_μB": 3.53}, "structure": {"cell": {"a": 3.974, "c": 7.371}, "sites": [["Cr", "1a", 0, 0, 0], ["Pd", "1c", 0.5, 0.5, 0], ["Pd", "4i", 0, 0.5, 0.2632], ["Sb", "1d", 0.5, 0.5, 0.5]], "relaxed_in": "r²SCAN", "starting_structure": "a calculated one from the Alexandria database"}, "ground_state": {"method": "r²SCAN", "program": "dft", "energy_above_hull_meV_per_atom": 25, "magnetic_order": "antiferromagnetic"}, "notes_on_the_results": {"notes": ["It isn't an altermagnet, since a translation takes one spin's atoms to the other's, which makes the two spins' bands the same at every k-point. None of the orders that were searched is one."]}}